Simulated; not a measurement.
{"material": "amorphous Si₃₁As₁₉Se₃₇Te₁₃", "nominal_atomic_percent": {"As": 19.0, "Se": 37.0, "Si": 31.0, "Te": 13.0}, "how_its_cells_were_made": "A learned potential (a NEP) cooled 6 melts of about 100 atoms (starting temperature 1200 K) at 0.7 K/ps, under 0.3 GPa, and another, PET-MAD, annealed them. VASP, in r²SCAN+rVV10 without spin, then relaxed each glass's atoms and volume at 0 K. The melts were cooled under a load, which was chosen to bring six trial glasses near their measured densities. So fast a quench leaves more disorder than a real glass has, and the composition may really crystallise or unmix.", "cell": "Number 2 of 6. One cell's values scatter about the glass's.", "atoms_in_the_cell": {"As": 20, "Se": 38, "Si": 32, "Te": 13}, "structure": {"method": "A learned potential's quench, last relaxed in r²SCAN+rVV10 by our DFT code.", "cubic_cell_side_angstrom": 14.463, "positions_angstrom": {"As": [[6.1, 13.3, 0.1], [5.09, 9.46, 7.57], [12.37, 3.16, 4.44], [3.22, 12.7, 7.59], [5.8, 13.19, 9.02], [11.98, 13.82, 3.98], [1.94, 11.87, 9.54], [10.02, 5.36, 0.25], [1.97, 0.1, 6.46], [2.93, 0.76, 2.25], [10.62, 1.51, 3.73], [3.71, 2.88, 11.22], [3.32, 8.2, 8.85], [0.65, 8.06, 2.56], [11.32, 13.13, 1.67], [11.35, 3.83, 6.52], [3.28, 10.05, 10.57], [13.46, 9.5, 1.42], [4.69, 6.12, 0.62], [4.32, 6.48, 10.35]], "Se": [[8.25, 6.73, 8.96], [1.18, 9.58, 6.44], [1.94, 10.36, 13.97], [3.5, 0.98, 9.77], [11.36, 7.63, 7.27], [2.68, 6.78, 13.79], [13.06, 11.97, 7.9], [5.41, 11.98, 3.72], [9.76, 12.52, 13.03], [1.47, 3.25, 14.24], [6.54, 0.78, 3.14], [5.03, 1.67, 6.34], [1.83, 11.14, 3.15], [11.16, 10.15, 4.35], [13.83, 9.1, 9.75], [4.42, 8.3, 3.97], [2.91, 14.28, 12.86], [2.33, 3.91, 7.7], [14.18, 0.11, 3.43], [6.94, 5.57, 12.26], [13.17, 11.78, 11.77], [8.31, 2.58, 6.52], [14.24, 13.42, 0.2], [6.41, 3.34, 9.48], [10.01, 7.53, 11.88], [12.37, 2.22, 0.26], [9.87, 9.22, 0.91], [9.13, 12.73, 2.66], [7.01, 9.95, 10.77], [11.28, 6.76, 3.55], [8.23, 8.28, 5.5], [1.4, 3.09, 4.34], [8.87, 1.28, 0.26], [14.44, 6.18, 5.72], [10.37, 9.92, 9.53], [5.25, 2.48, 14.46], [6.85, 14.19, 11.05], [5.97, 9.65, 0.69]], "Si": [[2.29, 8.48, 0.79], [10.83, 1.01, 1.39], [11.47, 8.82, 2.5], [14.16, 1.7, 5.03], [12.65, 5.75, 7.08], [8.58, 11.29, 9.74], [2.77, 11.74, 1.12], [9.17, 4.55, 5.7], [14.28, 4.72, 3.96], [5.29, 10.83, 9.54], [12.4, 10.9, 9.81], [5.12, 11.64, 1.46], [3.19, 1.79, 7.68], [10.5, 8.12, 5.21], [2.82, 4.66, 9.83], [5.11, 0.62, 1.34], [3.77, 10.5, 4.23], [11.67, 13.47, 12.15], [1.94, 1.9, 12.46], [7.96, 6.34, 6.71], [0.36, 10.58, 8.33], [9.27, 5.38, 12.4], [3.28, 2.84, 1.11], [13.1, 0.5, 13.37], [2.04, 13.9, 0.47], [10.72, 7.55, 14.02], [4.42, 8.28, 1.68], [7.79, 14.19, 1.55], [6.28, 3.36, 7.21], [6.53, 5.59, 10.0], [8.87, 13.19, 11.01], [3.24, 10.6, 6.49]], "Te": [[5.6, 5.6, 6.29], [8.02, 6.18, 1.74], [13.14, 8.15, 13.68], [14.16, 1.62, 11.37], [8.2, 4.03, 3.4], [10.24, 3.52, 11.21], [3.71, 4.79, 2.66], [10.82, 14.44, 10.0], [7.76, 12.23, 7.55], [14.1, 0.92, 7.38], [14.24, 5.73, 1.69], [0.84, 6.0, 10.62], [12.93, 4.97, 9.54]]}}, "density": {"method": "The volume that VASP's r²SCAN+rVV10 gave after the learned potential's quench.", "known_error": "It was about 4% under the measured density in 32 chalcogenide glasses and films.", "g_per_cm3": 3.87}, "thermal_conductivity": {"method": "Calculated by the harmonic theory of Allen and Feldman, in r²SCAN+rVV10 without spin, by our plane-wave PAW DFT code. That relaxed the cell's atoms again at its volume, to 0.003 eV/Å, and found its force constants by perturbation theory, at 300 eV and Γ. They were interpolated to 4×4×4 wavevectors, with the long-ranged forces of the Born charges. A mode's diffusivity sums its couplings to the others by the heat flux, and we gave that sum's delta function a Gaussian's standard deviation of 0.48 meV, which is four spacings of the lower half of the modes. The modes have Bose–Einstein statistics, and the structure is frozen at every temperature. Anharmonicity, the long free paths of sound waves, any electrons' heat and a film's interfaces are left out.", "known_error": "It usually reads low, and it failed its check on changes. For about 35 chalcogenide glasses and films at room temperature, it gave a median of about 0.75 of the measured value, and 0.6 to 1.15 for eight in ten. Most bulk selenides read about 0.7, as did Ge₂Sb₂Te₅, the best-measured film, while one laboratory's films and two Te-rich glasses mostly read high. It followed the changes among bulk Ge–Ga–Se glasses, but among like tellurides it did worse than assuming none. Other temperatures are unchecked, and many such glasses soften or crystallise below 600 K.", "at_300_k_w_per_m_k": 0.154, "along_x_y_and_z_at_300_k_w_per_m_k": [0.184, 0.135, 0.144], "by_temperature_w_per_m_k": {"100 K": 0.13, "150 K": 0.142, "200 K": 0.148, "250 K": 0.152, "300 K": 0.154, "400 K": 0.157, "500 K": 0.158, "600 K": 0.159}}, "dielectric_response": {"method": "Perturbation theory in r²SCAN+rVV10 by our DFT code, on one shifted k-point, with the ions' part from the harmonic modes at Γ. One soft mode can dominate that part in a cell.", "known_error": "These weren't checked against measurements, and defect levels in a quenched cell's gap can inflate them. In 99 chalcogenide cells the electronic constant was a median 6% above that of a method in VASP, and the static one 9%.", "electronic_dielectric_constant": 7.23, "static_dielectric_constant": 11.6, "mean_born_charges_e": {"As": -0.01, "Se": -1.39, "Si": 1.96, "Te": -0.74}}, "run_times": ["r²SCAN+rVV10 relaxation, perturbation theory with a field and Allen–Feldman sums in our DFT code (103 atoms): 890 s on 16 vCPUs (AMD EPYC)."]}